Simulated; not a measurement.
{"formula": "Ba2In2Se5", "space_group": "Pbca", "property": "relaxed structure and ground state", "method": {"name": "B3LYP", "program": "dft", "in_general": "The crystal is relaxed with density functional theory in a plane-wave PAW code, using B3LYP, a hybrid functional that was fitted to molecules, with a fifth of exact exchange, with spin. DFT starts from a learned potential's guess (PET-MAD or PET-OMat) where that lies near the starting structure, and from the starting structure too where the guess goes far. A few collinear magnetic orders are tried wherever a moment survives, and the relaxation keeps the starting symmetry unless such an order lowers it. All this is at 0 K, for perfectly ordered crystals, without zero-point energy, spin–orbit coupling, a Hubbard U or long-range dispersion forces. Here r²SCAN relaxes each crystal first and searches its magnetic orders. B3LYP then relaxes it again on a coarser k-mesh, and its energy is corrected to the usual mesh by the change that r²SCAN shows between the two. In HSE06, where we tested it, that leaves an error of about 2 meV per atom in an insulator, and up to 20 in a metal. Where both functionals give a crystal no moments and a gap of over 0.15 eV, and r²SCAN shows that the coarser mesh displaces its structure, that is corrected in the same way."}, "structure": {"cell": {"a": 12.69, "b": 14.093, "c": 13.61}, "sites": [["Ba", "8c", -0.0025, 0.1981, 0.0221], ["Ba", "8c", 0.2533, 0.6893, 0.7491], ["In", "8c", 0.0565, 0.5498, 0.2051], ["In", "8c", 0.2252, 0.03, 0.4668], ["Se", "8c", 0.007, 0.7252, 0.2263], ["Se", "8c", 0.0732, 0.5671, 0.8848], ["Se", "8c", 0.0925, 0.0236, 0.8839], ["Se", "8c", 0.247, 0.0359, 0.1453], ["Se", "8c", 0.2365, 0.212, 0.4896]], "relaxed_in": "B3LYP", "starting_structure": "a measured one from the Crystallography Open Database", "before_relaxation": {"space_group": "Pbca", "cell": {"a": 12.225, "b": 13.657, "c": 13.182}, "sites": [["Ba", "8c", 0.0049, 0.1926, 0.0299], ["Ba", "8c", 0.2496, 0.6904, 0.744], ["In", "8c", 0.0602, 0.5511, 0.1957], ["In", "8c", 0.2281, 0.0267, 0.4651], ["Se", "8c", 0.0022, 0.7264, 0.2174], ["Se", "8c", 0.0675, 0.5734, 0.8928], ["Se", "8c", 0.0906, 0.0261, 0.876], ["Se", "8c", 0.2334, 0.0431, 0.1449], ["Se", "8c", 0.2403, 0.2113, 0.4874]]}}, "values": {"volume_Å3_per_atom": 33.81, "density_g_per_cm3": 4.91, "formation_energy_eV_per_atom": -1.494, "band_gap_eV": 2.55, "least_direct_gap_eV": 2.55, "magnetic_order": "none"}, "measured": ["Measured at an unlisted temperature: a = 12.225 Å, b = 13.657 Å and c = 13.182 Å (Eisenmann and Hofmann, Zeitschrift für anorganische und allgemeine Chemie 580, 151, 1990; COD 1539701). The relaxed volume is 10.6% larger. In the measured cell, the relaxed fractional coordinates put every atom within 0.20 Å of its measured place."], "notes_on_the_results": {"notes": ["Relaxed Ba₂In₂Se₅: space group Pbca, 72 atoms in the primitive cell, 33.81 Å³ per atom, 4.91 g/cm³", "Neighbours: Ba1 has 7 Se at 3.32 to 3.66 Å [1 more Se at 4.25 Å]. Ba2 has 8 Se (7 at 3.36 to 3.56 and 1 at 4.12 Å) [1 more Se at 4.77 Å]. In1 and In2 have 4 Se at 2.57 to 2.68 Å [InSe₄ tetrahedron, angles 95 to 128°]. Se1 and Se5 have 1 In at 2.57 to 2.59 Å and 4 Ba at 3.32 to 3.56 Å. Se2 has 2 In at 2.62 and 2.63 Å (109° apart) and 2 Ba at 3.41 and 3.66 Å. Se3 has 2 In at 2.68 Å (115° apart) and 3 Ba (1 at 3.32, 1 at 3.56 and 1 at 3.57 Å). Se4 has 2 In at 2.62 and 2.63 Å (101° apart) and 2 Ba at 3.47 and 4.12 Å.", "Formation energy: −1.494 eV per atom, from bcc Ba (space group Im-3m), tetragonal In (space group I4/mmm) and trigonal Se (space group P3_121).", "Magnetism: no moments.", "r²SCAN had relaxed the crystal to 31.59 Å³ per atom.", "Band gap (B3LYP): 2.55 eV, direct, at Γ. On this structure r²SCAN's gap is 1.82 eV, and direct."]}, "run_times": {"this_calculation": ["The learned potential PET-MAD, first guess at the structure, which DFT may not use (72 atoms): 16 s on 4 vCPUs (Intel Xeon).", "r²SCAN single point, 3 runs (72 atoms): from 25 s (1 k-point) to 2.2 min (4 k-points, spin-polarised) on 4 vCPUs (AMD EPYC), summing to 3.1 min.", "r²SCAN single point (72 atoms, 3×3×3 k-mesh): 5 s on one H100 GPU.", "r²SCAN single point, 2 runs (72 atoms, 3×3×3 k-mesh): 69 to 98 s each on 16 vCPUs (Intel Xeon).", "r²SCAN relaxation (72 atoms, 4 k-points, 6 steps): 5 s on one H100 GPU.", "r²SCAN relaxation, 2 runs (72 atoms, 6 steps): 29 s (1 k-point) and 3.3 min (3×3×3 k-mesh) on 16 vCPUs (Intel Xeon).", "B3LYP relaxation (72 atoms, 1 k-point, 6 steps): 2.1 min on 32 vCPUs (Intel Xeon).", "B3LYP single point, 2 runs (72 atoms): 50 s (1 k-point) and 81 s (2 k-points) on 32 vCPUs (Intel Xeon).", "r²SCAN single point with band energies, 2 runs (72 atoms, 4 k-points): 67 s (bands at 7 k-points) and 3.3 min (bands at 48 k-points) on 16 vCPUs.", "Together these used 5.4 vCPU-hours and 10 s of an H100."]}}